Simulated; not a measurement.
{"formula": "La4Ni3O10", "space_group": "P-1", "property": "relaxed structure and ground state", "method": {"name": "revPBE", "program": "dft", "in_general": "The crystal is relaxed with density functional theory in a plane-wave PAW code, using revPBE, a GGA functional, with spin. DFT starts from a learned potential's guess (PET-MAD or PET-OMat) where that lies near the starting structure, and from the starting structure too where the guess goes far. A few collinear magnetic orders are tried wherever a moment survives, and the relaxation keeps the starting symmetry unless such an order lowers it. All this is at 0 K, for perfectly ordered crystals, without zero-point energy, spin–orbit coupling, a Hubbard U or long-range dispersion forces.", "caveats": ["The ground state's runs didn't search the filling of the open d or f shell, so a state of lower energy, perhaps with a gap, may have been missed."]}, "values": {"volume_Å3_per_atom": 12.76, "density_g_per_cm3": 6.83, "formation_energy_eV_per_atom": -2.185, "band_gap_eV": 0.0, "magnetic_order": "antiferromagnetic", "net_spin_moment_μB_per_formula_unit": 0.0, "largest_atomic_spin_moment_μB": 1.02}, "structure": {"cell": {"a": 5.524, "b": 5.582, "c": 14.33, "alpha": 89.77, "beta": 79.08, "gamma": 88.86}, "sites": [["La", "2i", 0.1018, 0.4965, 0.864], ["La", "2i", 0.1896, 0.4869, 0.6023], ["La", "2i", 0.3072, 0.9874, 0.3982], ["La", "2i", 0.3954, 0.9952, 0.1359], ["Ni", "1a", 0, 0, 0], ["Ni", "1e", 0.5, 0.5, 0], ["Ni", "2i", 0.1467, 0.9978, 0.7221], ["Ni", "2i", 0.3549, 0.497, 0.2778], ["O", "2i", 0.0592, 0.9267, 0.8647], ["O", "2i", 0.0964, 0.7324, 0.2607], ["O", "2i", 0.1095, 0.2356, 0.2958], ["O", "2i", 0.2019, 0.7143, 0.0233], ["O", "2i", 0.2259, 0.0518, 0.5667], ["O", "2i", 0.2687, 0.5517, 0.4334], ["O", "2i", 0.2957, 0.216, 0.9798], ["O", "2i", 0.3929, 0.736, 0.6998], ["O", "2i", 0.4037, 0.2359, 0.736], ["O", "2i", 0.4473, 0.4258, 0.1354]], "relaxed_in": "revPBE", "starting_structure": "a measured one from the Crystallography Open Database", "before_relaxation": {"space_group": "Cmce", "cell": {"a": 5.413, "b": 27.96, "c": 5.462}, "sites": [["La", "8f", 0, 0.0674, 0.4985], ["La", "8f", 0, 0.1997, 0.4908], ["Ni", "4a", 0, 0, 0], ["Ni", "8f", 0, 0.138, 0.9963], ["O", "8e", 0.25, 0.0057, 0.25], ["O", "8e", 0.25, 0.1338, 0.25], ["O", "8e", 0.25, 0.3549, 0.25], ["O", "8f", 0, 0.0689, 0.9553], ["O", "8f", 0, 0.2147, 0.0301]]}}, "measured": ["The calculation began from the structure of COD 1521522 (Ling et al., Journal of Solid State Chemistry 152, 517, 2000)."], "notes_on_the_results": {"notes": ["Relaxed La₄Ni₃O₁₀: space group P-1, 34 atoms in the primitive cell, 12.76 Å³ per atom, 6.83 g/cm³", "The crystal began in space group Cmce with 34 atoms in the primitive cell, and lost some of that symmetry.", "Neighbours: La1 has 12 O at 2.41 to 3.23 Å [distorted LaO₁₂ cuboctahedron]. La2 has 9 O at 2.40 to 3.20 Å and 2 Ni at 3.17 and 3.21 Å. La3 has 9 O at 2.40 to 3.19 Å and 4 Ni at 3.18 to 3.31 Å. La4 has 9 O at 2.43 to 3.05 Å [2 more O at 3.19 to 3.21 Å]. Ni1 and Ni2 have 6 O at 1.95 to 2.03 Å [NiO₆ octahedron]. Ni3 and Ni4 have 6 O at 1.96 to 2.21 Å [NiO₆ octahedron, uneven bonds, angles 86 to 94°]. O1, O8 and O10 have 2 Ni at 1.95 to 2.05 Å (156 to 160° apart) and 3 La (2 at 2.41 to 2.54 and 1 at 2.92 to 3.05 Å). O2 and O9 have 2 Ni at 1.97 to 2.00 Å (164 to 167° apart) and 4 La at 2.56 to 2.87 Å. O3 has 2 Ni at 1.99 and 2.00 Å (164° apart) and 4 La (2 at 2.41 to 2.50 and 2 at 2.85 to 3.12 Å). O4 and O7 have 2 Ni at 1.99 to 2.03 Å (155 to 158° apart) and 3 La at 2.42 to 2.74 Å. O5 and O6 have 1 Ni at 2.21 Å and 5 La at 2.40 to 3.20 Å. The shortest La–La distance is 3.69 Å and Ni–Ni 3.86 Å.", "DFT ends in this structure both from the starting structure and from a learned potential's guess.", "Formation energy: −2.185 eV per atom, from double hcp La (space group P6_3/mmc), ferromagnetic fcc Ni (space group Fm-3m) and O₂ molecules.", "Magnetism: antiferromagnetic, with no net moment. Spins are parallel out to 3.91 Å, and opposed in all of the Ni3–Ni4 pairs at 3.95 Å and in all of the Ni1–Ni2 pairs at 3.97 Å. The pairs that O bridges at over 140° are Ni–O–Ni at 3.86 to 3.91 Å (155 to 164°), all parallel; and Ni–O–Ni at 3.97 Å (158 to 167°), all opposed. The moments within atomic spheres, whose radii are about 0.4 of each atom's shortest bond and so grow with it, are Ni1 ±0.56, Ni2 ±0.56, Ni3 ±1.02, Ni4 ±1.00, O4 ±0.05, O8 ±0.04, O1 ±0.05, O10 ±0.05, O5 ±0.06, O6 ±0.06 μB.", "This is the lowest state found from 22 collinear starts. On the structure relaxed from parallel spins, rougher runs with fewer k-points give the states these energies in meV per Ni, by the share of Ni–Ni pairs that are opposed: half at 3.87 Å, half at 3.94 Å, all at 5.46 Å and half at 6.90 Å (1.0 μB on only 2/3 of the Ni), −12.3; all at 3.87 Å, all at 3.94 Å, none at 5.46 Å and all at 6.90 Å (0.7 to 0.9 μB on only 2/3 of the Ni), −10.8; none at 3.87 Å, none at 3.94 Å, none at 5.46 Å and all at 6.90 Å (1.1 μB on only 2/3 of the Ni), −7.6; half at 3.87 Å, none at 3.91 Å, half at 3.94 Å, none at 5.46 Å and half at 6.90 Å (0.3 to 1.1 μB on only 5/6 of the Ni), −5.0; parallel (1.0 μB on only 2/3 of the Ni), 0. The order that ends lowest has half at 3.87 Å, 1/4 at 3.91 Å, half at 3.94 Å, all at 5.46 Å and half at 6.90 Å opposed. With each relaxed and with the full k-points, this state lies 25 meV per Ni below parallel spins. The list leaves out further states, from −4.4 up.", "This order ends lower than any in the list, after a relaxation that strains the crystal by up to 1.8% and shifts atoms by up to 0.28 Å.", "Band gap (revPBE): none, so it is a metal. The density of states at the Fermi level, averaged over about 0.1 eV, is 0.18 per eV per atom."]}, "run_times": {"this_calculation": ["The learned potential PET-OMat, first guess at the structure, which DFT may not use (34 atoms): 14 s on 4 vCPUs (AMD EPYC).", "revPBE single point, 3 runs (34 atoms): from 19 s (60 k-points, light settings) to 81 s (36 k-points, spin-polarised) on 4 vCPUs (Intel Xeon), summing to 2.3 min.", "revPBE single point, 25 runs (spin-polarised): from 14 s (34 atoms, 60 k-points, light settings) to 4.6 min (68 atoms, 120 k-points) on 16 vCPUs, summing to 21 min.", "revPBE relaxation, 10 runs (spin-polarised): from 37 s (34 atoms, 40 k-points, 5 steps) to 26 min (68 atoms, 120 k-points, 11 steps) on 16 vCPUs, summing to 62 min.", "revPBE single point (34 atoms, 60 k-points, spin-polarised, light settings): 41 s on 16 vCPUs (Intel Xeon).", "revPBE single point with band energies (68 atoms, 120 k-points, bands at 186 k-points, spin-polarised): 6.8 min on 16 vCPUs (AMD EPYC).", "Together these used 24 vCPU-hours."]}}